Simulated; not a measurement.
{"formula": "La2O2Te", "space_group": "I4/mmm", "property": "point defect", "of": {"defect": "interstitial H"}, "method": {"name": "r²SCAN supercell at one k-point, searched from several starting structures in PBEsol, corrected for its size, and set against HSE06's band edges", "program": "VASP 6.6.1, with our DFT code for the band edges and the permittivity, and pydefect 0.10.1 for the correction", "known_error": "Hydrogen's levels were 0.07 eV from measured ones on average in eight semiconductors; formation energies were 0.5 eV off for Schottky and Frenkel pairs, nearly all in halides, and a like calculation of neutral oxygen vacancies was 0.8 eV off."}, "notes": ["Charges from +1 to −1 were calculated, in a supercell of 60 atoms whose images lie 11.7 Å apart. There, at one mean-value k-point, away from Γ, VASP relaxed eleven defect structures with PBEsol, and then, with r²SCAN, the best at each charge that the defect held. A relaxation stops, often at its first step in the second functional, once it is predicted to gain under 4 meV more in the first or 8 meV in the second, and that gain is counted. One that runs out of steps may have up to 50 meV left. The size correction (after Kumagai and Oba) uses a static permittivity of 16 to 24 by axis.", "H₂ is taken as no richer than at 1000 K and 1 bar, and all else is at 0 K. Steam and hydrogen's other gaseous compounds are counted only as solids at 0 K, so in a crystal that hydrogen reduces easily the true formation energy is higher.", "Only its likeliest places were calculated, so a lower one may have been missed. Only the nearest neighbours are listed, so longer bonds may be left out. HSE06 often makes so wide a gap too narrow, by a few tenths of an eV or, in the widest, by over 2 eV, so levels may lie further from one edge or both than is given, and one just inside the true gap may be missed. The edges' error also passes into the formation energies of charged states, and of those with a shallow or localised carrier.", "The remaining notes are on the crystal's structure and ground state.", "The gap in r²SCAN is typically 20 to 30% too narrow, by our tests.", "With spin–orbit coupling a gap in r²SCAN is usually too narrow, so it needn't be nearer the real one than the gap without."], "caution": "Some of these results are doubtful; see the notes after them.", "values": {"host_band_gap_eV": 2.78, "stable_charges": [1, -1], "transition_levels": [{"charges": "+1/-1", "above_valence_band_eV": 1.05, "below_conduction_band_eV": 1.73}], "formation_energy_with_fermi_level_at_valence_band_top_eV": {"+1": 0.84, "-1": 2.94}, "formation_energy_with_fermi_level_in_mid_gap_eV": 1.55, "growth_for_these_energies": {"favours_the_defect": "most", "chemical_potentials_from_elements_at_0_K_eV": {"H": -0.71}, "in_equilibrium_with": ["H₂ gas at 1000 K and 1 bar"]}}, "structure": {"cell": {"a": 4.131, "c": 13.159}, "sites": [["La", "4e", 0, 0, 0.3409], ["O", "4d", 0, 0.5, 0.25], ["Te", "2a", 0, 0, 0]], "relaxed_in": "r²SCAN", "starting_structure": "a measured one from the Crystallography Open Database"}, "ground_state": {"method": "r²SCAN", "program": "our DFT code", "energy_above_hull_meV_per_atom": 0, "magnetic_order": "none"}, "notes_on_the_results": {"notes": ["Aligned by the mean electrostatic potential, HSE06's valence-band top lies 0.24 eV below r²SCAN's, and its conduction-band bottom 0.06 eV above r²SCAN's, whose gap is 2.47 eV with the supercell's settings. These values leave out spin–orbit coupling, which narrows the ground state's gap by 0.19 eV. Unless it is said below, a deep level stays put while those edges move, so its depth changes by that edge's shift.", "The level (+1/−1) takes more than one electron at once (negative U), and there the charge 0 lies 0.30 eV higher with its hole self-trapped (and its self-interaction taken out).", "At a charge of +1, it has 1 Te at 1.83 Å. At a charge of −1, it has 2 La at 2.07 Å.", "The following capture's numbers are only for information, and aren't settled, since one of its two states is never stable. At a charge of 0 the defect can capture an electron from the conduction-band bottom, which frees 2.02 eV. The atoms then move, by 2.3 amu^½ Å in mass-weighted distance, and give 1.08 eV to phonons, so the emission peaks at 0.94 eV. Of that relaxation, 0.20 eV is the correction for the cell's size, mostly for the ions' polarisation beyond it. The motion and its forces are only those within the cell. By the forces that set off that motion, the phonons' mean energy is 94 meV, and so the Huang–Rhys factor is 11. That makes the band 0.75 eV wide at half its height in the cold, and 0.77 eV at 300 K. The two states' parabolas cross 0.21 eV up, which is the classical barrier to capture without light. Any error in HSE06's gap passes into these energies. This capture is at the level (0/−1), 0.75 eV above the valence-band top and 2.02 eV below the conduction-band bottom. That isn't among the levels above, since the state at a charge of 0 misses being stable by 0.30 eV where it comes nearest. In that state the hole traps itself. 29% of its orbital is on one Te, with 17% on one H and 24% in all on two La nearby. The Te's 8 bonds to La, of 3.52 to 3.66 Å, lengthen by between 0.01 and 0.07 Å. At one H, the angle between its two bonds closes from 180° to 133°. Of the atoms that hold it, one H and one Te close from 3.01 to 2.09 Å.", "Much of the conduction-band bottom lies on La, whose 4f levels r²SCAN misplaces, so the defect's levels are less sure than usual.", "With the Fermi level at the valence-band top, the formation energy is 2.19 eV at a charge of 0. By these runs that charge is never stable."]}, "run_times": {"this_property": ["Our DFT code, r²SCAN single point (5 atoms, 100 k-points): 5 s on 4 vCPUs (AMD EPYC).", "Our DFT code, HSE06 single point with band energies (5 atoms, 147 k-points, bands at 4 k-points): 54 s on 16 vCPUs (AMD EPYC).", "Our DFT code, r²SCAN single point with band energies (5 atoms, 147 k-points, bands at 4 k-points): 6 s on 4 vCPUs (AMD EPYC).", "Our DFT code, r²SCAN DFPT Γ-point phonons, permittivity and Born charges with their ground state (5 atoms, 147 k-points, further k-points of its own for the field's response): 46 s on 4 vCPUs (AMD EPYC).", "pydefect, finite-size charge corrections, 15 runs: 2 s each on 4 vCPUs, summing to 30 s.", "Its runs, timed or not, include those on the perfect crystal, and any on an element, but not those behind its hull of competing phases."]}}